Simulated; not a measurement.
{"formula": "Sr6CdSn(BO3)6", "space_group": "R-3", "property": "orbital make-up of the electronic states", "method": {"name": "r²SCAN, with Löwdin's projections of the states", "program": "our DFT code", "known_error": "In our tests on 61 crystals, our DFT code and VASP agreed within 0.05 eV on a centre and 1 point on a share nine times in ten, but another choice of orbitals often changes a share by 10 to 60% of itself, and typically moves a centre by 0.1 eV, or by 0.3 for an early metal's d and 0.7 for a metal's p."}, "notes": ["Our DFT code projects the states on free atoms' orbitals, made orthogonal by Löwdin's method, and our own script averages over energy, so counts and shares are approximate.", "A shell's centre is the mean energy of the middle 80% of its filled states, over all its element's atoms, and its marks are the means around their 10% and 90% points. Its count includes its share of the bonds, so a formally empty shell has one too.", "What a shell has below the lowest energy that is counted, as in the 2s bands of N, O and F, is left out, so its count can be short.", "In our tests against measurement (in arXiv:1505.05245 and arXiv:2007.11150), r²SCAN put the d states of Zn and Cd 1.6 to 3.2 eV too high.", "Energies are from the valence-band top, and states are counted down to −12 eV, or −17 for Cd 4d and Sn 5s. A shell may have gaps between its marks, so its centre is a mean and needn't be a level. Weight in a distant band can pull a mark far out, and the centre too.", "The shares of the highest filled and the lowest empty state are means over any states that are degenerate with them. Those within 0.3 eV can differ, since a flatter band nearby can outweigh that state.", "The empty d shell of Sr is projected on for the shares, and not for the counts.", "The d shell of Sr is wide enough to take in part of the neighbours' states, so its weight in the filled states can be too high.", "These states are calculated without spin–orbit coupling, which would split Sn 5p.", "The remaining notes are on the crystal's structure and ground state.", "The gap in r²SCAN is typically 20 to 30% too narrow, by our tests."], "caution": "Some of these results are doubtful; see the notes after them.", "structure": {"cell": {"a": 12.254, "c": 9.199}, "sites": [["Sr", "18f", 0.0324, 0.4661, 0.3078], ["Cd", "3a", 0, 0, 0], ["Sn", "3b", 0, 0, 0.5], ["B", "18f", 0.0573, 0.1916, 0.2392], ["O", "18f", 0.0105, 0.264, 0.1868], ["O", "18f", 0.0285, 0.8677, 0.1591], ["O", "18f", 0.0371, 0.1591, 0.3874]], "relaxed_in": "r²SCAN", "starting_structure": "a calculated one from the Materials Cloud three-dimensional crystals database, as copied in the data set Massive Atomic Diversity"}, "values": {"filled_shells": {"Cd 4d": {"electrons_per_atom": 9.9, "centre_eV": -5.97, "lower_mark_eV": -6.4, "upper_mark_eV": -4.0}, "Sn 5s": {"electrons_per_atom": 0.6, "centre_eV": -7.67, "lower_mark_eV": -8.3, "upper_mark_eV": -3.0}, "Sn 5p": {"electrons_per_atom": 1.0, "centre_eV": -5.19, "lower_mark_eV": -6.7, "upper_mark_eV": -1.8}, "B 2p": {"electrons_per_atom": 1.0, "centre_eV": -4.01, "lower_mark_eV": -5.5, "upper_mark_eV": -2.5}, "O 2p": {"electrons_per_atom": 5.1, "centre_eV": -2.35, "lower_mark_eV": -5.3, "upper_mark_eV": -0.4}}, "shares_within_0.3_eV_of_the_valence_band_top_percent": {"O 2p": 94, "Sr 4d": 3, "Cd 4d": 1, "the rest": 2}, "shares_within_0.3_eV_of_the_conduction_band_bottom_percent": {"Sn 5s": 16, "O 2p": 13, "B 2p": 4, "Sr 4d": 2, "the rest": 64}, "shares_of_the_highest_filled_state_percent": {"O 2p": 95, "Sr 4d": 1, "Cd 4d": 1, "the rest": 2}, "shares_of_the_lowest_empty_state_percent": {"Sn 5s": 15, "O 2p": 11, "B 2p": 3, "Sr 4d": 1, "the rest": 70}}, "ground_state": {"method": "r²SCAN", "program": "our DFT code", "energy_above_hull_meV_per_atom": 0, "magnetic_order": "none"}, "notes_on_the_results": {"notes": ["The rest of the states lies in shells that aren't named, such as most elements' outer s, or in no orbital, as between the atoms. At the conduction-band bottom it is so large that the named shells are a poor description. Most metals' empty p shells aren't projected on, so their neighbours' counts and shares take in part of that weight."]}, "run_times": {"this_property": ["Our DFT code, r²SCAN single point with density of states, 2 runs (32 atoms, 4×4×4 k-mesh, 8×8×8 k-mesh for the density of states): 45 to 48 s each on 16 vCPUs (AMD EPYC).", "Of these, the runs added for the analysis of the shells (methods run: r²SCAN) used 12 vCPU-minutes.", "Of these, the runs added for the analysis of the band edges (methods run: r²SCAN) used 13 vCPU-minutes.", "A calculation may also rest on runs that weren't added for it."]}}